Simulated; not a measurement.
{"formula": "Ca2Pt3AuGe4", "space_group": "P-4m2", "property": "optical response and colour of a metal", "method": {"name": "r²SCAN", "program": "dft", "known_error": "In our tests on 21 metals, its reflectance near 633 nm missed the measured one by 4 percentage points in the median, but by 19 to 28 in copper, TiN and AuAl₂, and in an earlier test by 38 in VN."}, "notes": ["The spectrum is that of independent particles, without local fields or spin–orbit coupling. The free electrons' damping isn't calculated, but taken as 0.1 eV. The transitions between bands are smeared by 0.1 eV, and their lifetimes, which would smooth peaks and dips, are left out.", "A reflectance is a flat surface's at normal incidence, and the colour is that of its mirror reflection in daylight. They and ε are means over polarisations. The film is free-standing and has that mean ε, and the sunlight is AM1.5G. The sphere is far smaller than the wavelength, and a value for a range is a mean over photon energy.", "The lowest plasmon is taken as the first energy at which ε₁ rises through zero with an ε₂ under 2, or under 5 if that zero is sharp. The strongest peak of energy loss can lie far higher. Over 8 eV ε₁ often grazes zero, so the plasmon can be many eV wide, and another zero could have counted. Its energy hasn't been tested against measurement."], "values": {"unscreened_plasma_energy_of_free_electrons_eV": 4.9, "least_unscreened_plasma_energy_over_polarisations_eV": 2.59, "polarisation_of_plasmon_and_onset": "across c", "lowest_plasmon_eV": 14.36, "interband_onset_eV": null, "reflectance_percent": {"450 nm": 48, "550 nm": 60, "633 nm": 65, "650 nm": 66}, "permittivity_at_633_nm": {"ε1": -9.8, "ε2": 13}, "interband_ε2": {"0.5 eV": 73, "0.75 eV": 51, "1 eV": 37, "1.25 eV": 24, "1.5 eV": 20, "2 eV": 12, "3 eV": 6.9, "5 eV": 6.8}, "plasmonic_quality_−ε1/ε2_at_633_nm": 0.76, "colour_CIELAB": {"L*": 82, "a*": 0, "b*": 11, "C*": 11}, "sunlight_absorbed_by_an_opaque_piece_percent": 35, "daylight_through_a_10_nm_film_percent": 38, "width_of_hyperbolic_range_eV": 0.0, "absorption_of_a_small_sphere_in_water_um2_per_um3": {"400 to 700 nm": 29, "700 to 1350 nm": 4.9}, "mean_interband_ε2_from_800_to_2500_nm": 39}, "structure": {"cell": {"a": 4.366, "c": 10.068}, "sites": [["Ca", "2g", 0, 0.5, 0.2533], ["Pt", "1a", 0, 0, 0], ["Pt", "2g", 0, 0.5, 0.6222], ["Au", "1b", 0.5, 0.5, 0], ["Ge", "1c", 0.5, 0.5, 0.5], ["Ge", "1d", 0, 0, 0.5], ["Ge", "2g", 0, 0.5, 0.8655]], "relaxed_in": "r²SCAN", "starting_structure": "a calculated one from the Alexandria database"}, "ground_state": {"method": "r²SCAN", "program": "dft", "energy_above_hull_meV_per_atom": 21, "magnetic_order": "none"}, "notes_on_the_results": {"notes": ["The free electrons' plasma energy is 4.90 eV (5.7 across c and 2.6 along c). The plasmon is given for light polarised across c, where the crystal conducts best. That polarisation's ε₁ first rises through zero at 3.54 eV, but with an ε₂ of 6.1 that is too damped to count as a plasmon. The lowest zero that is sharp, or has little loss, is the plasmon at 14.36 eV.", "Up to 8 eV, the mean ε₂ of the transitions between bands has a local peak of 7.2 at 5.4 eV. For light polarised across c, the ε₂ of the transitions between bands is already over 1 at 0.3 eV, the lowest energy that is looked at, so no onset is given. A clear window, in which it stays under 1 just above the plasmon, is looked for only where the plasmon lies under 5 eV.", "At 633 nm, depending on the polarisation, it reflects 63% across c and 69% along c, a contrast of 6 points.", "The absorption of a small sphere of it in water has no strong, clear peak between 0.5 and 5 eV. The sphere's plasmon needs ε₁ near −3.5 and a small ε₂.", "From 5.63 eV to 6.24 eV, ε₁ is negative for one polarisation and positive for another, and that is the widest of several such stretches. But to count as hyperbolic it has to be larger in size than ε₂ in both, and no such range is 0.05 eV wide. Within that stretch it comes nearest at 5.98 eV, where ε is 0.56 + 7.5i across c and −0.44 + 6.4i along c."]}, "run_times": {"this_property": ["r²SCAN single point with independent-particle optics (10 atoms, 294 k-points, 147-point k-mesh for the optics, 159 bands, k·p interpolation between the k-points): 1.8 min on 4 vCPUs (AMD EPYC)."]}}